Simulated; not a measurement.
{"formula": "NaEuHgSb", "space_group": "F-43m", "property": "orbital make-up of the electronic states", "method": {"name": "r²SCAN+rVV10, with Löwdin's projections of the states", "program": "our DFT code", "known_error": "In our tests on 61 crystals, our DFT code and VASP agreed within 0.05 eV on a centre and 1 point on a share nine times in ten, but another choice of orbitals often changes a share by 10 to 60% of itself, and typically moves a centre by 0.1 eV, or by 0.3 for an early metal's d and 0.7 for a metal's p."}, "notes": ["Our DFT code projects the states on free atoms' orbitals, made orthogonal by Löwdin's method, and our own script averages over energy, so counts and shares are approximate.", "A shell's centre is the mean energy of the middle 80% of its filled states, over all its element's atoms, and its marks are the means around their 10% and 90% points. Its count includes its share of the bonds, so a formally empty shell has one too.", "Energies are from the valence-band top, and states are counted down to −12 eV, or −17 for Eu 5d, Hg 5d, Sb 5s and Sb 5p. A shell may have gaps between its marks, so its centre is a mean and needn't be a level. Weight in a distant band can pull a mark far out, and the centre too.", "The shares of the highest filled and the lowest empty state are means over any states that are degenerate with them. Those within 0.3 eV can differ, since a flatter band nearby can outweigh that state.", "The rest of the states lies in shells that aren't named, such as most elements' outer s, or in no orbital, as between the atoms. Most metals' empty p shells aren't projected on, so their neighbours' counts and shares take in part of that weight.", "The d shell of Eu is wide enough to take in part of the neighbours' states, so its weight in the filled states can be too high.", "The remaining notes are on the crystal's structure and ground state.", "r²SCAN can make the volume of a compound of divalent Eu 5% too small.", "r²SCAN puts europium's filled 4f states too high, so the real gap may be much wider than r²SCAN's.", "The ground state's two gaps alone don't show whether spin–orbit coupling has inverted the bands.", "With spin–orbit coupling a gap in r²SCAN+rVV10 is usually too narrow, unless the bands are inverted, so it needn't be nearer the real one than the gap without.", "r²SCAN+rVV10 can choose the wrong magnetic order, or give one to a crystal that really has none."], "structure": {"cell": {"a": 7.61}, "sites": [["Na", "4a", 0, 0, 0], ["Eu", "4b", 0.5, 0.5, 0.5], ["Hg", "4c", 0.25, 0.25, 0.25], ["Sb", "4d", 0.75, 0.75, 0.75]], "relaxed_in": "r²SCAN+rVV10", "starting_structure": "a calculated one from the Open Quantum Materials Database"}, "values": {"filled_shells": {"Eu 5d": {"electrons_per_atom": 1.8, "centre_eV": null, "lower_mark_eV": null, "upper_mark_eV": -1.3}, "Eu 4f": {"electrons_per_atom": 6.9, "centre_eV": -0.41, "lower_mark_eV": -0.5, "upper_mark_eV": -0.3}, "Hg 5d": {"electrons_per_atom": 9.9, "centre_eV": -7.8, "lower_mark_eV": -7.9, "upper_mark_eV": -7.7}, "Sb 5s": {"electrons_per_atom": 1.6, "centre_eV": -9.21, "lower_mark_eV": -9.5, "upper_mark_eV": -7.3}, "Sb 5p": {"electrons_per_atom": 4.0, "centre_eV": -2.12, "lower_mark_eV": -3.8, "upper_mark_eV": -1.3}}, "shares_within_0.3_eV_of_the_valence_band_top_percent": {"Eu 4f": 80, "Sb 5p": 7, "Eu 5d": 4, "Sb 5s": 1, "the rest": 8}, "shares_within_0.3_eV_of_the_conduction_band_bottom_percent": {"Eu 5d": 59, "Eu 4f": 9, "Sb 5p": 6, "Sb 5s": 3, "the rest": 23}, "shares_of_the_highest_filled_state_percent": {"Eu 4f": 67, "Sb 5p": 20, "Eu 5d": 2, "Sb 5s": 1, "the rest": 11}, "shares_of_the_lowest_empty_state_percent": {"Eu 5d": 71, "Eu 4f": 9, "Sb 5p": 1, "the rest": 19}, "other_spins_edge_below_the_valence_band_top_eV": 0.62, "other_spins_edge_above_the_conduction_band_bottom_eV": 0.24, "top_and_bottom_have_opposite_spins": false}, "ground_state": {"method": "r²SCAN+rVV10", "program": "our DFT code", "energy_above_hull_meV_per_atom": 0, "magnetic_order": "ferromagnetic"}, "notes_on_the_results": {"notes": ["Part of Eu 5d lies far down, among the s bands, which pull its lower mark down to −8.3 eV, and can pull its centre too, which comes out at −3.33 eV, so neither is given as a value.", "These states are calculated without spin–orbit coupling, which would split Eu 4f, Hg 5d and Sb 5p, and could mix or swap the make-up of the band edges."]}, "run_times": {"this_property": ["Our DFT code, r²SCAN+rVV10 single point with density of states (4 atoms, 7×7×7 k-mesh, 13×13×13 k-mesh for the density of states, spin-polarised): 21 s on 16 vCPUs (Intel Xeon)."]}}